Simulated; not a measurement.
{"formula": "C12H8MnN2Se3Sn", "space_group": "P-1", "property": "effective masses", "method": {"name": "r²SCAN+rVV10 without spin–orbit coupling or phonons, as the bare bands' conductivity masses, averaged over each edge's carriers at 300 K", "program": "The DFT code and BoltzTraP2 26.3.1"}, "notes": ["A carrier's mass is the harmonic mean over directions.", "The distance to the next band is the least at one k-point, among the states within 0.1 eV of the edge.", "The moments are held in their order, which a real crystal may have lost at 300 K. Another order, even of nearly the same energy, can halve or double a heavy mass.", "Values are capped at 50 mₑ. A heavier mass is only rough, and the interpolation's noise can make it far too light.", "Coordinates of k are in the reciprocal axes of the conventional cell.", "The remaining notes are on the crystal's structure and ground state.", "Without a U, the gap in r²SCAN+rVV10 of a compound with moments on an open d shell can be several times too narrow.", "r²SCAN+rVV10 can choose the wrong magnetic order, or give one to a crystal that really has none."], "caution": "Some of these results are doubtful; see the notes after them.", "values": {"electron_mass_mₑ": 10, "electron_masses_by_direction_mₑ": {"at 3° from [111]": 4.2, "at 14° from c": 20, "at 3° from [1−10]": "over 50"}, "electron_density_of_states_mass_mₑ": 7.2, "effective_density_of_conduction_states_at_300_K_per_cm3": 4.9e+20, "conduction_bottom_at": "zone-boundary point k = (0, 0.5, 0)", "distance_to_the_next_conduction_band_of_its_spin_eV": 0.13, "hole_mass_mₑ": 30, "hole_masses_by_direction_mₑ": {"at 19° from c": 16, "at 15° from [1−10]": 32, "at 24° from the normal to the bc plane": "over 50"}, "hole_density_of_states_mass_mₑ": 10, "effective_density_of_valence_states_at_300_K_per_cm3": 7.9e+20, "valence_top_at": "zone-boundary point k = (0.5, −0.5, 0)", "distance_to_the_next_valence_band_of_its_spin_eV": 0.56}, "structure": {"cell": {"a": 9.719, "b": 10.041, "c": 10.085, "alpha": 117.22, "beta": 112, "gamma": 96.56}, "sites": [["N", "2i", 0.0287, 0.1584, 0.4112], ["N", "2i", 0.1837, 0.3298, 0.7548], ["H", "2i", 0.0892, 0.1276, 0.9953], ["H", "2i", 0.1106, 0.7818, 0.1479], ["H", "2i", 0.1325, 0.8823, 0.8168], ["H", "2i", 0.2277, 0.5197, 0.9843], ["H", "2i", 0.3209, 0.8325, 0.4197], ["H", "2i", 0.4349, 0.4569, 0.1587], ["H", "2i", 0.4633, 0.9894, 0.7345], ["H", "2i", 0.5038, 0.2197, 1.0116], ["Mn", "2i", 0.0156, 0.3878, 0.5866], ["Sn", "2i", 0.3174, 0.5206, 0.458], ["C", "2i", 0.0216, 0.0621, 0.8576], ["C", "2i", 0.0472, 0.9255, 0.7581], ["C", "2i", 0.0888, 0.8879, 0.2218], ["C", "2i", 0.1369, 0.1092, 0.4905], ["C", "2i", 0.1729, 0.9746, 0.4005], ["C", "2i", 0.2198, 0.2008, 0.6728], ["C", "2i", 0.2601, 0.4171, 0.9235], ["C", "2i", 0.2934, 0.9342, 0.4923], ["C", "2i", 0.3363, 0.1558, 0.76], ["C", "2i", 0.372, 0.0212, 0.6655], ["C", "2i", 0.3757, 0.3806, 0.0208], ["C", "2i", 0.4136, 0.2496, 0.939], ["Se", "2i", 0.0949, 0.4828, 0.2047], ["Se", "2i", 0.2272, 0.6357, 0.6779], ["Se", "2i", 0.4107, 0.2844, 0.4298]], "relaxed_in": "r²SCAN+rVV10", "starting_structure": "a measured one from the Crystallography Open Database"}, "ground_state": {"method": "r²SCAN+rVV10", "program": "dft", "energy_above_hull_meV_per_atom": 157, "magnetic_order": "antiferromagnetic"}, "notes_on_the_results": {"notes": ["Electrons, whose edge lies at the zone-boundary point k = (0, 0.5, 0): 4.15 mₑ at 3° from [111], 19.9 at 14° from c and 110 at 3° from [1−10], with a harmonic mean of 10.0. Their density-of-states mass, with all bands and valleys, is 7.22 mₑ. At the edge's own wavevector, the next band of its spin lies 0.20 eV higher. Among the states within 0.1 eV of the edge, that vertical distance falls to about 0.13 eV.", "Holes, whose edge lies at the zone-boundary point k = (0.5, −0.5, 0): 16.2 mₑ at 19° from c, 32.2 at 15° from [1−10] and 120 at 24° from the normal to the bc plane, with a harmonic mean of 29.6. Their density-of-states mass, with all bands and valleys, is 10.0 mₑ. At the edge's own wavevector, the next band of its spin lies 0.61 eV lower. Among the states within 0.1 eV of the edge, that vertical distance falls to about 0.56 eV.", "The gap of these bands, 1.26 eV, is well under HSE06's, 2.33, so their edges may be other states than the real ones, or have other shapes."], "on_the_method": {"known_error": "We have no test on magnets or on bands as narrow as its electrons' and holes', whose masses depend strongly on the functional, and whose real carriers often hop as small polarons."}}, "run_times": {"this_property": ["r²SCAN+rVV10 single point with band energies, 4 runs (54 atoms, 4×4×4 k-mesh, spin-polarised): from 3.1 min (bands at 42 k-points) to 8.9 min (bands at 320 k-points) on 16 vCPUs (AMD EPYC), summing to 26 min.", "BoltzTraP2, band interpolation and Boltzmann transport (54 atoms, 12 bands, 161 irreducible k-points): 4 s on 4 vCPUs (AMD EPYC).", "Together these used 7.0 vCPU-hours."]}}